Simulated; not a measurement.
{"formula": "La3PN5", "space_group": "I4/mcm", "property": "Bader charges", "method": {"name": "r²SCAN, with Bader's analysis of the density", "program": "our DFT code", "known_error": "In our tests on over 100 crystals, our DFT code's and VASP's mean charges of an element differed by 0.01 e in the median, and by about 0.3 e at most, in perchlorates, where our DFT code's match a calculation with all the electrons."}, "notes": ["Sites are numbered by element in the order of the structure's list, and are given only where an element's atoms differ by 0.05 e or more.", "A Bader charge is not an oxidation state: in a salt it's usually smaller, and in an alloy it also counts how the atoms share the space.", "Our own script averages the atoms' charges, and gives any maximum of the density on a bond between two like atoms of a non-metal or metalloid to those atoms.", "Electrons between the atoms, as in an electride, count as an atom's unless the density has a maximum there.", "The remaining notes are on the crystal's structure and ground state.", "r²SCAN can give a metal moments that are too large, or that the real one lacks, and can choose the wrong order."], "structure": {"cell": {"a": 6.878, "c": 10.992}, "sites": [["La", "4a", 0, 0, 0.25], ["La", "8h", 0.1819, 0.6819, 0], ["P", "4b", 0, 0.5, 0.25], ["N", "4c", 0, 0, 0], ["N", "16l", 0.1324, 0.6324, 0.3434]], "relaxed_in": "r²SCAN", "starting_structure": "a calculated one from the Open Quantum Materials Database"}, "values": {"mean_charges_e": {"La": 1.94, "P": 3.5, "N": -1.86}, "charges_of_unlike_sites_e": {"La1": 1.99, "La2": 1.91, "N1": -1.57, "N2": -1.94}, "mean_basin_volumes_Å3": {"La": 18.2, "P": 3.6, "N": 14.4}}, "ground_state": {"method": "r²SCAN", "program": "our DFT code", "energy_above_hull_meV_per_atom": 0, "magnetic_order": "ferromagnetic"}, "run_times": {"this_property": ["Our DFT code, r²SCAN single point with Bader charges (18 atoms, 400 k-points, spin-polarised): 30 s on 16 vCPUs (AMD EPYC)."]}}